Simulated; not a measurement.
{"material": "amorphous SiO₂/largely crystalline HfO₂ with an oxide layer of Ta, at 10.9×10¹⁴ cations/cm²", "family": "thinner and thicker dipole layers between amorphous silica and largely crystalline hafnia", "design": {"dopant": "Ta", "codopant": null, "share": 50, "cations": 12}, "added_cations_1e14_per_cm2": {"Ta": 10.88}, "method": "Learned potentials made this structure. NEP89 quenched the two films, and PET-MAD relaxed them, and then, with every mass set to 25 u, melted the middle of the stack at 5000 K, held it at 3200 K for 4.5 ps, cooled it to 1400 K in 9 ps and then to 100 K, and relaxed it. r²SCAN at 500 eV (PAW, Γ point, dipole correction) then relaxed it for up to 12 steps, towards 0.12 eV/Å. Atoms tagged 0 stayed where the potentials put them, and those tagged 2 moved as one body. The undoped stacks' and crystalline oxides' values were calculated beforehand in the DFT code, with the same PAW files. A threshold shift is the vacuum step of a blank, which is the same stack with a layer of HfO₂, less this stack's. The blank's layer has as many cations as this one. What HSE06 adds to the blank is taken from a blank with eight. No cell was tested for whether bonds still join the silica to the hafnia.", "check_against_measurements": "At this dose the method failed its check. With La, Al and Y, mean shifts from the blank were 0.37 V off, where predicting no shift gives 0.29, though the three came out in the measured order. From the stack with no layer, which wasn't the check's zero, they were 0.20 V off. The measured values were interpolated or scaled from other doses, and the other elements and quantities are unchecked at this one. Measured with Ta alone, in other stacks: about +0.1 V from a cap of unknown dose (Sato et al., VLSI Symposium 2008).", "limits": "There is no silicon channel, gate metal or fixed charge, and the layer was put at the interface by hand. The potentials have no explicit long-range electrostatics. PET-MAD's energies favour large dipoles more than r²SCAN's do, so it probably exaggerates differences between layers. The slab's free faces can set its gap. The melt's height is fixed by an assumed volume for each oxide, which the added thickness mostly repeats.", "note": "This is one small glass. Its step scatters from glass to glass by 0.6 to 1.2 V, depending on the layer, so only the mean of many is a prediction. A state's shares are as the DFT code divides it among the atoms, and another division would give other shares.", "zero_of_the_shifts": "The blank only adds HfO₂ to HfO₂, which should shift nothing, yet its vacuum step lies 0.41 ± 0.05 V from that of the stack with no layer, for an unknown cause. So the zero of these shifts is unsure by about that much, and those from the blank were mostly more negative than the measured ones. This layer's mean shift is negative from the blank and positive from the stack with no layer, so the calculation doesn't show which way it moves a threshold.", "threshold_shift_of_all_cells_V": {"mean": -0.365, "standard_error": 0.061, "cells": 128, "mean_from_the_stack_with_no_layer": 0.045}, "r2SCAN": {"vacuum_step_hafnia_less_silica_eV": -1.255, "slab_gap_eV": 3.68, "highest_filled_state_shares": {"O": 0.95, "Si": 0.0, "Hf": 0.05, "Ta": 0.0}, "lowest_empty_state_shares": {"O": 0.33, "Si": 0.01, "Hf": 0.04, "Ta": 0.62}, "threshold_shift_V": -0.182, "largest_force_left_eV_per_angstrom": 0.061, "dopants": {"Ta": {"effective_coordination_number": 5.13, "oxygen_bond_angstrom": 1.94, "share_of_its_oxygens_on_Si": 0.21, "share_of_its_oxygens_on_Hf": 0.42}}, "Si_O_Si_bridges": 43, "oxygens_on_one_Si": 10, "O_O_bonds": 0}, "structure_from_the_learned_potentials": {"cell_angstrom": [10.5, 10.5, 31.0], "elements": "O O O O Si O Si O O O O O Si O O Si Si Si O Si Si O O O Si O Si O O Si O O O Si O O O O O Si Si O O Si O O O O O Si Si O O O O O O Si Si O Si O O O Si Si O O Si O O Si O Hf Hf O O O O O O O O O O O O Hf O O Hf Hf O O O Hf Hf O O Hf O Hf Hf O Hf Hf Hf Hf O O Hf O Hf O O O O O O O O O O Hf O O O O Hf Hf Hf Hf O O O O Hf O Hf O O Hf O O O O O Ta O O Ta O O Ta O O O Ta O O O Ta O O O O O O O O O O Ta Ta O Ta O O Ta O O O Ta O Ta Ta", "tags": "010011110010000101000110111100010010000011101100100010111111000110101101212112222211122112221222111211121121112222121111211121222112122222212111111111111111111111111111111111111111111111", "positions_angstrom": [[7.958, 3.794, 7.474], [6.204, 8.462, 9.781], [5.118, 6.359, 5.174], [9.864, 5.05, 5.923], [2.882, 9.75, 9.371], [0.704, 2.851, 9.536], [3.048, 4.707, 10.914], [6.156, 10.307, 12.448], [9.252, 0.925, 7.625], [0.346, 1.408, 5.492], [4.548, 4.344, 11.418], [6.62, 9.999, 7.488], [1.799, 3.466, 8.436], [5.679, 4.941, 7.263], [5.818, 0.955, 5.315], [9.807, 10.036, 13.738], [1.825, 1.175, 6.17], [7.604, 10.15, 11.697], [1.164, 7.209, 6.381], [4.845, 2.131, 5.866], [5.746, 4.946, 5.63], [6.3, 3.846, 9.533], [7.3, 4.008, 11.854], [1.703, 10.051, 6.176], [0.946, 1.437, 10.286], [3.207, 1.425, 13.517], [7.1, 7.455, 10.678], [6.128, 6.232, 11.043], [5.318, 7.782, 7.504], [0.31, 5.913, 6.955], [3.46, 8.271, 5.829], [2.063, 4.523, 12.222], [8.858, 8.914, 8.654], [5.643, 9.071, 8.437], [2.72, 8.818, 10.696], [2.117, 8.838, 8.254], [7.311, 4.863, 5.165], [4.976, 3.59, 5.114], [1.847, 2.175, 7.458], [2.095, 8.552, 6.656], [9.513, 7.524, 9.202], [3.016, 0.926, 18.652], [7.789, 0.277, 10.165], [9.296, 1.217, 5.996], [2.408, 6.435, 14.4], [2.98, 3.874, 9.476], [4.357, 10.012, 8.755], [9.771, 6.56, 7.98], [8.362, 6.73, 9.991], [6.4, 3.652, 7.947], [5.002, 7.804, 5.904], [8.697, 2.614, 5.42], [0.386, 7.675, 10.023], [8.28, 0.032, 5.446], [0.986, 10.132, 13.29], [0.931, 1.739, 14.695], [2.696, 6.234, 10.428], [8.986, 0.03, 9.018], [8.268, 4.552, 13.044], [9.601, 8.457, 13.674], [6.719, 10.214, 5.851], [3.318, 1.574, 5.592], [5.481, 2.404, 7.376], [10.294, 0.357, 9.932], [1.603, 1.198, 13.318], [8.514, 4.124, 5.978], [2.311, 0.704, 9.762], [6.064, 8.851, 5.226], [6.088, 4.603, 10.952], [8.821, 0.241, 12.655], [1.253, 4.799, 7.687], [1.771, 7.498, 10.817], [6.381, 2.449, 24.063], [9.481, 9.394, 21.641], [7.845, 2.447, 25.455], [7.907, 10.444, 21.158], [7.366, 9.504, 18.648], [1.127, 5.95, 24.066], [1.128, 9.454, 24.062], [1.13, 2.453, 24.072], [9.103, 9.463, 23.865], [3.892, 7.703, 25.821], [4.962, 2.164, 20.067], [10.071, 4.144, 22.138], [2.513, 3.417, 17.934], [6.698, 4.195, 25.885], [3.855, 9.464, 23.866], [1.359, 0.933, 19.858], [2.225, 9.093, 18.153], [3.89, 4.201, 25.832], [5.268, 7.698, 24.356], [7.85, 5.946, 25.454], [1.475, 8.781, 15.552], [1.453, 7.702, 25.874], [9.106, 2.45, 23.873], [5.262, 0.7, 24.355], [6.369, 4.277, 20.631], [4.913, 4.117, 22.129], [0.645, 0.906, 17.448], [0.012, 0.703, 24.357], [5.083, 0.7, 22.227], [6.547, 0.638, 19.891], [4.02, 9.46, 21.674], [6.703, 7.698, 25.881], [3.878, 6.2, 21.77], [0.131, 9.507, 16.765], [7.85, 9.451, 25.451], [3.778, 2.241, 21.739], [10.285, 0.756, 22.219], [2.614, 0.48, 21.457], [2.6, 5.95, 25.451], [6.377, 9.449, 24.066], [2.598, 2.451, 25.46], [9.138, 4.202, 25.828], [2.377, 5.05, 21.347], [1.446, 0.7, 25.884], [2.222, 2.725, 20.493], [7.259, 2.49, 21.186], [7.412, 5.517, 21.692], [8.42, 4.349, 19.718], [9.137, 0.699, 25.83], [10.271, 7.608, 22.281], [5.146, 4.151, 18.776], [9.294, 5.966, 21.508], [6.695, 0.7, 25.88], [8.802, 8.171, 16.482], [3.888, 0.703, 25.828], [1.449, 4.204, 25.886], [0.015, 7.702, 24.353], [9.176, 2.389, 21.695], [1.405, 7.773, 19.486], [0.014, 4.199, 24.36], [8.673, 7.754, 20.336], [9.105, 5.952, 23.869], [9.142, 7.704, 25.822], [3.857, 5.947, 23.869], [2.599, 9.454, 25.45], [3.855, 2.455, 23.874], [5.262, 4.196, 24.36], [5.142, 6.041, 20.272], [6.379, 5.946, 24.069], [1.703, 4.565, 19.6], [5.048, 7.824, 22.313], [5.301, 2.942, 16.524], [2.742, 7.897, 21.077], [0.525, 9.592, 20.298], [10.185, 2.227, 19.871], [0.983, 5.112, 13.776], [7.779, 8.527, 11.682], [7.69, 3.89, 17.086], [4.878, 6.189, 18.29], [1.104, 1.744, 11.883], [5.069, 3.903, 14.273], [8.56, 7.218, 14.708], [0.286, 5.977, 19.887], [8.063, 6.161, 13.16], [4.884, 9.784, 19.883], [4.301, 2.483, 18.146], [6.863, 8.577, 14.518], [1.483, 4.048, 15.183], [1.3, 7.4, 12.373], [4.076, 9.802, 17.868], [7.814, 1.64, 18.639], [7.702, 3.849, 14.394], [3.159, 1.846, 16.211], [10.264, 8.17, 18.297], [6.854, 6.607, 18.359], [2.777, 6.138, 18.802], [4.629, 8.013, 18.029], [4.96, 5.546, 16.554], [10.199, 6.193, 14.782], [5.348, 0.827, 17.935], [8.192, 7.931, 18.455], [8.83, 3.146, 18.375], [9.892, 4.325, 12.951], [1.314, 2.505, 16.453], [4.468, 9.716, 15.999], [9.654, 10.45, 15.276], [5.495, 9.686, 14.21], [10.498, 3.521, 17.463], [7.253, 6.154, 15.647], [5.834, 1.057, 14.651], [2.16, 8.174, 13.927], [3.872, 8.806, 13.554], [4.453, 2.26, 14.797], [6.468, 4.47, 15.727]]}, "structure_after_r2SCAN": {"cell_angstrom": [10.5, 10.5, 31.0], "elements": "O O O O Si O Si O O O O O Si O O Si Si Si O Si Si O O O Si O Si O O Si O O O Si O O O O O Si Si O O Si O O O O O Si Si O O O O O O Si Si O Si O O O Si Si O O Si O O Si O Hf Hf O O O O O O O O O O O O Hf O O Hf Hf O O O Hf Hf O O Hf O Hf Hf O Hf Hf Hf Hf O O Hf O Hf O O O O O O O O O O Hf O O O O Hf Hf Hf Hf O O O O Hf O Hf O O Hf O O O O O Ta O O Ta O O Ta O O O Ta O O O Ta O O O O O O O O O O Ta Ta O Ta O O Ta O O O Ta O Ta Ta", "tags": "010011110010000101000110111100010010000011101100100010111111000110101101212112222211122112221222111211121121112222121111211121222112122222212111111111111111111111111111111111111111111111", "positions_angstrom": [[7.958, 3.794, 7.474], [6.203, 8.463, 9.782], [5.118, 6.359, 5.174], [9.864, 5.05, 5.923], [2.883, 9.748, 9.37], [0.703, 2.856, 9.525], [3.098, 4.706, 10.853], [6.19, 10.286, 12.365], [9.252, 0.925, 7.625], [0.346, 1.408, 5.492], [4.587, 4.354, 11.379], [6.62, 9.999, 7.488], [1.799, 3.466, 8.436], [5.679, 4.941, 7.263], [5.818, 0.955, 5.315], [9.87, 9.992, 13.656], [1.825, 1.175, 6.17], [7.646, 10.147, 11.653], [1.164, 7.209, 6.381], [4.845, 2.131, 5.866], [5.746, 4.946, 5.63], [6.302, 3.845, 9.52], [7.383, 4.003, 11.759], [1.703, 10.051, 6.176], [0.954, 1.433, 10.257], [3.272, 1.349, 13.391], [7.114, 7.455, 10.664], [6.146, 6.239, 11.058], [5.318, 7.782, 7.504], [0.31, 5.913, 6.955], [3.46, 8.271, 5.829], [2.135, 4.497, 12.154], [8.858, 8.914, 8.654], [5.643, 9.071, 8.437], [2.707, 8.807, 10.688], [2.117, 8.838, 8.254], [7.311, 4.863, 5.165], [4.976, 3.59, 5.114], [1.847, 2.175, 7.458], [2.095, 8.552, 6.656], [9.508, 7.522, 9.198], [3.153, 0.816, 18.528], [7.807, 0.3, 10.133], [9.296, 1.217, 5.996], [2.508, 6.392, 14.365], [3.011, 3.847, 9.441], [4.357, 10.012, 8.755], [9.771, 6.56, 7.98], [8.349, 6.71, 9.956], [6.4, 3.652, 7.947], [5.002, 7.804, 5.904], [8.697, 2.614, 5.42], [0.376, 7.663, 10.03], [8.28, 0.032, 5.446], [1.04, 10.087, 13.191], [1.001, 1.678, 14.609], [2.714, 6.223, 10.343], [8.999, 0.029, 9.005], [8.382, 4.518, 12.935], [9.676, 8.414, 13.574], [6.719, 10.214, 5.851], [3.318, 1.574, 5.592], [5.481, 2.404, 7.376], [10.319, 0.337, 9.904], [1.666, 1.143, 13.234], [8.514, 4.124, 5.978], [2.322, 0.707, 9.739], [6.064, 8.851, 5.226], [6.129, 4.61, 10.934], [8.869, 0.222, 12.604], [1.253, 4.799, 7.687], [1.781, 7.467, 10.78], [6.573, 2.353, 23.873], [9.64, 9.297, 21.476], [8.037, 2.351, 25.266], [8.067, 10.336, 20.992], [7.44, 9.384, 18.514], [1.319, 5.854, 23.876], [1.32, 9.358, 23.873], [1.322, 2.357, 23.883], [9.295, 9.367, 23.675], [4.084, 7.607, 25.632], [5.125, 2.071, 19.894], [10.257, 4.051, 21.943], [2.622, 3.311, 17.813], [6.89, 4.099, 25.695], [4.047, 9.368, 23.676], [1.503, 0.856, 19.74], [2.361, 8.978, 18.029], [4.082, 4.105, 25.643], [5.46, 7.602, 24.166], [8.042, 5.85, 25.265], [1.538, 8.753, 15.465], [1.645, 7.606, 25.685], [9.298, 2.354, 23.684], [5.454, 0.604, 24.165], [6.528, 4.171, 20.444], [5.087, 4.01, 21.95], [0.758, 0.845, 17.357], [0.204, 0.607, 24.168], [5.279, 0.593, 22.029], [6.691, 0.546, 19.76], [4.168, 9.355, 21.51], [6.895, 7.602, 25.691], [4.046, 6.11, 21.588], [0.188, 9.462, 16.672], [8.042, 9.355, 25.262], [3.961, 2.139, 21.569], [10.464, 0.675, 22.02], [2.788, 0.388, 21.309], [2.792, 5.854, 25.262], [6.569, 9.353, 23.876], [2.79, 2.355, 25.27], [9.33, 4.106, 25.639], [2.526, 4.971, 21.203], [1.638, 0.604, 25.694], [2.4, 2.634, 20.355], [7.425, 2.385, 21.015], [7.58, 5.364, 21.54], [8.546, 4.268, 19.504], [9.329, 0.603, 25.64], [10.463, 7.513, 22.088], [5.256, 4.05, 18.603], [9.447, 5.874, 21.35], [6.887, 0.604, 25.691], [8.891, 8.123, 16.368], [4.08, 0.607, 25.639], [1.641, 4.108, 25.697], [0.207, 7.606, 24.163], [9.338, 2.302, 21.532], [1.532, 7.682, 19.342], [0.206, 4.103, 24.171], [8.786, 7.652, 20.212], [9.297, 5.856, 23.679], [9.334, 7.608, 25.632], [4.049, 5.851, 23.679], [2.791, 9.358, 25.26], [4.047, 2.359, 23.684], [5.454, 4.1, 24.17], [5.312, 5.926, 20.107], [6.571, 5.85, 23.88], [1.835, 4.463, 19.476], [5.221, 7.728, 22.125], [5.399, 2.866, 16.364], [2.904, 7.806, 20.903], [0.688, 9.504, 20.15], [10.356, 2.184, 19.712], [1.066, 5.084, 13.701], [7.848, 8.527, 11.623], [7.795, 3.719, 16.93], [4.986, 6.078, 18.13], [1.117, 1.739, 11.844], [5.224, 3.81, 14.116], [8.639, 7.172, 14.621], [0.428, 5.882, 19.732], [8.151, 6.121, 13.064], [5.016, 9.69, 19.717], [4.426, 2.372, 17.988], [6.926, 8.473, 14.396], [1.593, 3.986, 15.072], [1.345, 7.296, 12.342], [4.206, 9.696, 17.763], [7.988, 1.494, 18.505], [7.853, 3.76, 14.266], [3.272, 1.757, 16.086], [10.362, 8.101, 18.185], [6.97, 6.496, 18.211], [2.926, 6.025, 18.658], [4.742, 7.903, 17.881], [5.106, 5.471, 16.387], [10.283, 6.146, 14.701], [5.475, 0.738, 17.761], [8.293, 7.828, 18.334], [8.968, 3.026, 18.217], [10.001, 4.301, 12.823], [1.433, 2.436, 16.343], [4.56, 9.607, 15.873], [9.713, 10.403, 15.194], [5.555, 9.592, 14.113], [10.605, 3.473, 17.292], [7.426, 6.038, 15.575], [5.907, 0.961, 14.567], [2.235, 8.114, 13.861], [3.942, 8.723, 13.43], [4.551, 2.187, 14.644], [6.602, 4.363, 15.588]]}, "run_times": ["melt and quench of 2 cells with the learned potential PET-MAD, 64 runs (186 atoms): 2,757 to 5,511 s each on 4 vCPUs (AMD EPYC, Intel Xeon).", "r²SCAN relaxation, 128 runs (186 atoms): 140 to 1,916 s each on 16 vCPUs (AMD EPYC, Intel Xeon).", "HSE06 single point, 4 runs (186 atoms): 699 to 1,373 s each on 16 vCPUs (AMD EPYC, Intel Xeon)."]}